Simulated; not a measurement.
{"series": "added F, on bare Al(111)", "what_changes": "the coverage", "about": "These values are gathered from the members' own records, and the series may have further members that aren't given here. A pair of members is compared in the methods that have both. The methods disagree on it if two put it in opposite orders, each by more than any stated margin, and it's otherwise too close to tell if one is within that margin. Signs are counted likewise. A percentage is null where the mean size is within the margin. Agreement between methods doesn't show that they're right.", "quantities": [{"quantity": "the mean energy of 1/2 F₂(g) → F(surface), in eV", "methods_and_checks": ["r²SCAN+rVV10, on the lowest structures that a search on learned potentials and DFT's relaxations found. A mean or a change counts from the starting surface. RPBE and rev-vdW-DF2 are single points on the r²SCAN+rVV10 structures and lattice, and of those only rev-vdW-DF2 has dispersion. The cell keeps the untreated lattice, so a modified layer can be strained. Energies have no zero-point, thermal or spin–orbit terms, and none is a barrier. Against measurements, r²SCAN+rVV10 overbound atoms on metals by a mean 12% of their bonds (28% for halogens), where RPBE erred by 5%, and its shifts of levels were off by 38%. Both missed our marks."], "members": [{"member": "1.2 per nm², or 1/12 for each (1×1) cell of the unreconstructed face", "note": "The added atoms lie on the surface, and break none of its back bonds.", "r²SCAN+rVV10": -4.2, "RPBE": -3.84, "rev-vdW-DF2": -4.08}, {"member": "3.6 per nm², or 1/4 for each (1×1) cell of the unreconstructed face", "note": "Back bonds broken in the cell: 7. Added atoms that lie beneath a neighbour: 0. Atoms other than H, N, O, S and halogens that lie over 1.2 Å from the starting places that they best match: 1 Al (up to 3.7 Å; 1 lifted by over 1.5 Å, and at most 2.2). New bonds among the surface's own atoms: 1 Al–Al.", "r²SCAN+rVV10": -4.39, "RPBE": -3.92, "rev-vdW-DF2": -4.24}, {"member": "4.8 per nm², or 1/3 for each (1×1) cell of the unreconstructed face", "note": "Back bonds broken in the cell: 9. Added atoms that lie beneath a neighbour: 3. Atoms other than H, N, O, S and halogens that lie over 1.2 Å from the starting places that they best match: 1 Al (up to 5.1 Å; 1 lifted by over 1.5 Å, and at most 2.9).", "r²SCAN+rVV10": -4.54, "RPBE": -4.06, "rev-vdW-DF2": -4.38}, {"member": "7.3 per nm², or 1/2 for each (1×1) cell of the unreconstructed face", "note": "Back bonds broken in the cell: 16. Added atoms that lie beneath a neighbour: 2. Atoms other than H, N, O, S and halogens that lie over 1.2 Å from the starting places that they best match: 2 Al (up to 3.5 Å; 2 lifted by over 1.5 Å, and at most 3.0).", "r²SCAN+rVV10": -4.58, "RPBE": -4.08, "rev-vdW-DF2": -4.4}, {"member": "10.9 per nm², or 3/4 for each (1×1) cell of the unreconstructed face", "note": "Back bonds broken in the cell: 17. Added atoms that lie beneath a neighbour: 6. Atoms other than H, N, O, S and halogens that lie over 1.2 Å from the starting places that they best match: 2 Al (up to 4.0 Å; 2 lifted by over 1.5 Å, and at most 2.7).", "r²SCAN+rVV10": -4.66, "RPBE": -4.09, "rev-vdW-DF2": -4.43}, {"member": "14.5 per nm², or 1 for each (1×1) cell of the unreconstructed face", "note": "Back bonds broken in the cell: 23. Added atoms that lie beneath a neighbour: 7. Atoms other than H, N, O, S and halogens that lie over 1.2 Å from the starting places that they best match: 3 Al (up to 4.2 Å; 3 lifted by over 1.5 Å, and at most 2.9).", "r²SCAN+rVV10": -4.74, "RPBE": -4.15, "rev-vdW-DF2": -4.5}, {"member": "21.8 per nm², or 3/2 for each (1×1) cell of the unreconstructed face", "note": "Back bonds broken in the cell: 40. Added atoms that lie beneath a neighbour: 7. Atoms other than H, N, O, S and halogens that lie over 1.2 Å from the starting places that they best match: 8 Al (up to 2.8 Å; 8 lifted by over 1.5 Å, and at most 2.3). With so many moved, another matching of the atoms could give far fewer broken and new bonds. New bonds among the surface's own atoms: 4 Al–Al.", "r²SCAN+rVV10": -4.82, "RPBE": -4.18, "rev-vdW-DF2": -4.57}, {"member": "29.0 per nm², or 2 for each (1×1) cell of the unreconstructed face", "note": "Back bonds broken in the cell: 46. Added atoms that lie beneath a neighbour: 12. Atoms other than H, N, O, S and halogens that lie over 1.2 Å from the starting places that they best match: 8 Al (up to 4.5 Å; 8 lifted by over 1.5 Å, and at most 4.0). With so many moved, another matching of the atoms could give far fewer broken and new bonds. New bonds among the surface's own atoms: 2 Al–Al. Part or all of the modified layer has lifted off, as a free sheet or ribbon of Al₈F₂₄ a cell, with no bond to the slab and 3.4 Å from its nearest atom, so all the values are for that, over the surface beneath.", "r²SCAN+rVV10": -4.96, "RPBE": -4.34, "rev-vdW-DF2": -4.68}], "agreement": {"margin": 0.03, "all methods": {"on_each_member's_sign": {"agree": 8, "disagree": 0}, "on_each_pair's_order": {"agree": 24, "disagree": 0, "too_close_to_tell": 4}}, "RPBE against r²SCAN+rVV10": {"on_each_member's_sign": {"agree": 8, "disagree": 0}, "on_each_pair's_order": {"agree": 24, "disagree": 0, "too_close_to_tell": 4}, "mean_difference": 0.529, "mean_absolute_difference_as_percent_of_the_mean_size": 11.5, "mean_absolute_difference_in_changes_between_members_as_percent_of_their_mean_size": 38.2}, "rev-vdW-DF2 against r²SCAN+rVV10": {"on_each_member's_sign": {"agree": 8, "disagree": 0}, "on_each_pair's_order": {"agree": 26, "disagree": 0, "too_close_to_tell": 2}, "mean_difference": 0.201, "mean_absolute_difference_as_percent_of_the_mean_size": 4.4, "mean_absolute_difference_in_changes_between_members_as_percent_of_their_mean_size": 23.4}}}, {"quantity": "the change of the work function, in eV", "methods_and_checks": [{"for": ["1.2 per nm², or 1/12 for each (1×1) cell of the unreconstructed face"], "about": "r²SCAN+rVV10, on the lowest structures that a search on learned potentials and DFT's relaxations found. A mean or a change counts from the starting surface. RPBE and rev-vdW-DF2 are single points on the r²SCAN+rVV10 structures and lattice, and of those only rev-vdW-DF2 has dispersion. The cell keeps the untreated lattice, so a modified layer can be strained. Energies have no zero-point, thermal or spin–orbit terms, and none is a barrier. Against measurements, r²SCAN+rVV10 overbound atoms on metals by a mean 12% of their bonds (28% for halogens), where RPBE erred by 5%, and its shifts of levels were off by 38%. Both missed our marks."}, {"for": ["3.6 per nm², or 1/4 for each (1×1) cell of the unreconstructed face", "4.8 per nm², or 1/3 for each (1×1) cell of the unreconstructed face", "7.3 per nm², or 1/2 for each (1×1) cell of the unreconstructed face", "10.9 per nm², or 3/4 for each (1×1) cell of the unreconstructed face", "14.5 per nm², or 1 for each (1×1) cell of the unreconstructed face", "21.8 per nm², or 3/2 for each (1×1) cell of the unreconstructed face", "29.0 per nm², or 2 for each (1×1) cell of the unreconstructed face"], "about": "r²SCAN+rVV10, on the lowest structures that a search on learned potentials and DFT's relaxations found. A mean or a change counts from the starting surface. RPBE and rev-vdW-DF2 are single points on the r²SCAN+rVV10 structures and lattice, and of those only rev-vdW-DF2 has dispersion. The cell keeps the untreated lattice, so a modified layer can be strained. Energies have no zero-point, thermal or spin–orbit terms, and none is a barrier. Against measurements, r²SCAN+rVV10 overbound atoms on metals by a mean 12% of their bonds (28% for halogens), where RPBE erred by 5%, and its shifts of levels were off by 38%. Both missed our marks. A rebuilt layer's shift of levels depends on the structure that its search ended in, which all the methods share. In 76 such layers a second search moved it by a mean 22% (0.24 eV) in r²SCAN+rVV10, and by up to 2 eV, with a change of sign. It moved 78 plain overlayers' shifts by a mean 4%, and seven of those by 0.05 to 0.5 eV."}], "members": [{"member": "1.2 per nm², or 1/12 for each (1×1) cell of the unreconstructed face", "r²SCAN+rVV10": 0.57, "RPBE": 0.56, "rev-vdW-DF2": 0.56}, {"member": "3.6 per nm², or 1/4 for each (1×1) cell of the unreconstructed face", "r²SCAN+rVV10": 0.73, "RPBE": 0.74, "rev-vdW-DF2": 0.76}, {"member": "4.8 per nm², or 1/3 for each (1×1) cell of the unreconstructed face", "r²SCAN+rVV10": 0.42, "RPBE": 0.45, "rev-vdW-DF2": 0.48}, {"member": "7.3 per nm², or 1/2 for each (1×1) cell of the unreconstructed face", "r²SCAN+rVV10": 0.52, "RPBE": 0.56, "rev-vdW-DF2": 0.6}, {"member": "10.9 per nm², or 3/4 for each (1×1) cell of the unreconstructed face", "r²SCAN+rVV10": 1.43, "RPBE": 1.43, "rev-vdW-DF2": 1.48}, {"member": "14.5 per nm², or 1 for each (1×1) cell of the unreconstructed face", "r²SCAN+rVV10": 1.24, "RPBE": 1.24, "rev-vdW-DF2": 1.29}, {"member": "21.8 per nm², or 3/2 for each (1×1) cell of the unreconstructed face", "r²SCAN+rVV10": 0.18, "RPBE": 0.19, "rev-vdW-DF2": 0.25}, {"member": "29.0 per nm², or 2 for each (1×1) cell of the unreconstructed face", "r²SCAN+rVV10": -0.11, "RPBE": -0.18, "rev-vdW-DF2": -0.11}], "agreement": {"margin": 0.03, "all methods": {"on_each_member's_sign": {"agree": 8, "disagree": 0}, "on_each_pair's_order": {"agree": 27, "disagree": 1}}, "RPBE against r²SCAN+rVV10": {"on_each_member's_sign": {"agree": 8, "disagree": 0}, "on_each_pair's_order": {"agree": 27, "disagree": 0, "too_close_to_tell": 1}, "mean_difference": 0.00125, "mean_absolute_difference_as_percent_of_the_mean_size": 3.3, "mean_absolute_difference_in_changes_between_members_as_percent_of_their_mean_size": 5.9}, "rev-vdW-DF2 against r²SCAN+rVV10": {"on_each_member's_sign": {"agree": 8, "disagree": 0}, "on_each_pair's_order": {"agree": 27, "disagree": 1}, "mean_difference": 0.0413, "mean_absolute_difference_as_percent_of_the_mean_size": 6.7, "mean_absolute_difference_in_changes_between_members_as_percent_of_their_mean_size": 6.3}}}, {"quantity": "the energy to take off AlF(g), in eV", "methods_and_checks": ["r²SCAN+rVV10. Each value is one local removal from the lowest structure that a search found, with ligands from within 5 Å. What stays behind was only relaxed, so a value is an upper bound, and can jump by several eV between members with the atom that was within reach and how well its hole heals. All the methods share those structures, so their agreement doesn't make such a jump a trend in etching. None has been checked against a measurement. RPBE and rev-vdW-DF2 are single points on the r²SCAN+rVV10 structures and lattice, and of those only rev-vdW-DF2 has dispersion. The cell keeps the untreated lattice, so a modified layer can be strained. Energies have no zero-point, thermal or spin–orbit terms, and none is a barrier."], "members": [{"member": "1.2 per nm², or 1/12 for each (1×1) cell of the unreconstructed face", "note": "Bonds cut: 9 Al–Al and 1 Al–F. It had none of its 1 ligand, and took 1 from other atoms.", "r²SCAN+rVV10": 2.5, "RPBE": 1.78, "rev-vdW-DF2": 1.92}, {"member": "3.6 per nm², or 1/4 for each (1×1) cell of the unreconstructed face", "note": "Bonds cut: 3 Al–Al and 3 Al–F. It had 1 of its 1 ligand already.", "r²SCAN+rVV10": 2.47, "RPBE": 1.64, "rev-vdW-DF2": 1.9}, {"member": "4.8 per nm², or 1/3 for each (1×1) cell of the unreconstructed face", "note": "Bonds cut: 8 Al–Al and 2 Al–F. It had none of its 1 ligand, and took 1 from other atoms. With the rest in its lowest known form it would be 2.88 eV in r²SCAN+rVV10.", "r²SCAN+rVV10": 2.98, "RPBE": 2.18, "rev-vdW-DF2": 2.43}, {"member": "7.3 per nm², or 1/2 for each (1×1) cell of the unreconstructed face", "note": "Bonds cut: 8 Al–Al and 1 Al–F. It had none of its 1 ligand, and took 1 from other atoms.", "r²SCAN+rVV10": 2.72, "RPBE": 1.82, "rev-vdW-DF2": 2.17}, {"member": "10.9 per nm², or 3/4 for each (1×1) cell of the unreconstructed face", "note": "Bonds cut: 8 Al–Al and 1 Al–F. It had 1 of its 1 ligand already.", "r²SCAN+rVV10": 2.64, "RPBE": 1.36, "rev-vdW-DF2": 1.89}, {"member": "14.5 per nm², or 1 for each (1×1) cell of the unreconstructed face", "note": "Bonds cut: 7 Al–Al and 3 Al–F. It had 1 of its 1 ligand, but by the net change it left 1 of those behind, and took 1 from other atoms.", "r²SCAN+rVV10": 3.06, "RPBE": 1.58, "rev-vdW-DF2": 2.28}, {"member": "21.8 per nm², or 3/2 for each (1×1) cell of the unreconstructed face", "note": "Bonds cut: 5 Al–Al and 2 Al–F. It had 1 of its 1 ligand already.", "r²SCAN+rVV10": 3.66, "RPBE": 2.46, "rev-vdW-DF2": 2.92}, {"member": "29.0 per nm², or 2 for each (1×1) cell of the unreconstructed face", "note": "Bonds cut: 6 Al–F and 3 Al–Al. It had 1 of its 1 ligand already.", "r²SCAN+rVV10": 5.05, "RPBE": 4.2, "rev-vdW-DF2": 4.17}], "agreement": {"margin": 0.03, "all methods": {"on_each_member's_sign": {"agree": 8, "disagree": 0}, "on_each_pair's_order": {"agree": 21, "disagree": 6, "too_close_to_tell": 1}}, "RPBE against r²SCAN+rVV10": {"on_each_member's_sign": {"agree": 8, "disagree": 0}, "on_each_pair's_order": {"agree": 21, "disagree": 6, "too_close_to_tell": 1}, "mean_difference": -1.01, "mean_absolute_difference_as_percent_of_the_mean_size": 32.1, "mean_absolute_difference_in_changes_between_members_as_percent_of_their_mean_size": 35.0}, "rev-vdW-DF2 against r²SCAN+rVV10": {"on_each_member's_sign": {"agree": 8, "disagree": 0}, "on_each_pair's_order": {"agree": 24, "disagree": 1, "too_close_to_tell": 3}, "mean_difference": -0.675, "mean_absolute_difference_as_percent_of_the_mean_size": 21.5, "mean_absolute_difference_in_changes_between_members_as_percent_of_their_mean_size": 16.4}}}, {"quantity": "the energy to take off AlF₃(g), in eV", "methods_and_checks": ["r²SCAN+rVV10. Each value is one local removal from the lowest structure that a search found, with ligands from within 5 Å. What stays behind was only relaxed, so a value is an upper bound, and can jump by several eV between members with the atom that was within reach and how well its hole heals. All the methods share those structures, so their agreement doesn't make such a jump a trend in etching. None has been checked against a measurement. RPBE and rev-vdW-DF2 are single points on the r²SCAN+rVV10 structures and lattice, and of those only rev-vdW-DF2 has dispersion. The cell keeps the untreated lattice, so a modified layer can be strained. Energies have no zero-point, thermal or spin–orbit terms, and none is a barrier."], "members": [{"member": "3.6 per nm², or 1/4 for each (1×1) cell of the unreconstructed face", "note": "Bonds cut: 3 Al–Al and 2 Al–F. It had 3 of its 3 ligands already.", "r²SCAN+rVV10": 1.59, "RPBE": 0.74, "rev-vdW-DF2": 1.34}, {"member": "4.8 per nm², or 1/3 for each (1×1) cell of the unreconstructed face", "note": "Bonds cut: 3 Al–F. It had 3 of its 3 ligands already.", "r²SCAN+rVV10": 1.89, "RPBE": 1.14, "rev-vdW-DF2": 1.72}, {"member": "7.3 per nm², or 1/2 for each (1×1) cell of the unreconstructed face", "note": "Bonds cut: 3 Al–F. It had 3 of its 3 ligands already.", "r²SCAN+rVV10": 2.32, "RPBE": 1.28, "rev-vdW-DF2": 1.97}, {"member": "10.9 per nm², or 3/4 for each (1×1) cell of the unreconstructed face", "note": "Bonds cut: 4 Al–F. It had 3 of its 3 ligands already.", "r²SCAN+rVV10": 2.08, "RPBE": 0.99, "rev-vdW-DF2": 1.77}, {"member": "14.5 per nm², or 1 for each (1×1) cell of the unreconstructed face", "note": "Bonds cut: 1 Al–Al and 4 Al–F. It had 3 of its 3 ligands already.", "r²SCAN+rVV10": 2.73, "RPBE": 1.19, "rev-vdW-DF2": 2.23}, {"member": "21.8 per nm², or 3/2 for each (1×1) cell of the unreconstructed face", "note": "Bonds cut: 5 Al–Al and 4 Al–F. It had 3 of its 3 ligands already.", "r²SCAN+rVV10": 3.79, "RPBE": 1.79, "rev-vdW-DF2": 3.01}, {"member": "29.0 per nm², or 2 for each (1×1) cell of the unreconstructed face", "note": "Bonds cut: 6 Al–F and 3 Al–Al. It had 3 of its 3 ligands already.", "r²SCAN+rVV10": 5.89, "RPBE": 3.78, "rev-vdW-DF2": 4.97}], "agreement": {"margin": 0.03, "all methods": {"on_each_member's_sign": {"agree": 7, "disagree": 0}, "on_each_pair's_order": {"agree": 19, "disagree": 2}}, "RPBE against r²SCAN+rVV10": {"on_each_member's_sign": {"agree": 7, "disagree": 0}, "on_each_pair's_order": {"agree": 19, "disagree": 2}, "mean_difference": -1.34, "mean_absolute_difference_as_percent_of_the_mean_size": 46.2, "mean_absolute_difference_in_changes_between_members_as_percent_of_their_mean_size": 39.7}, "rev-vdW-DF2 against r²SCAN+rVV10": {"on_each_member's_sign": {"agree": 7, "disagree": 0}, "on_each_pair's_order": {"agree": 21, "disagree": 0}, "mean_difference": -0.469, "mean_absolute_difference_as_percent_of_the_mean_size": 16.2, "mean_absolute_difference_in_changes_between_members_as_percent_of_their_mean_size": 20.2}}}, {"quantity": "the energy to take off Al(g), in eV", "methods_and_checks": ["r²SCAN+rVV10. Each value is one local removal from the lowest structure that a search found, with ligands from within 5 Å. What stays behind was only relaxed, so a value is an upper bound, and can jump by several eV between members with the atom that was within reach and how well its hole heals. All the methods share those structures, so their agreement doesn't make such a jump a trend in etching. None has been checked against a measurement. RPBE and rev-vdW-DF2 are single points on the r²SCAN+rVV10 structures and lattice, and of those only rev-vdW-DF2 has dispersion. The cell keeps the untreated lattice, so a modified layer can be strained. Energies have no zero-point, thermal or spin–orbit terms, and none is a barrier."], "members": [{"member": "21.8 per nm², or 3/2 for each (1×1) cell of the unreconstructed face", "note": "Bonds cut: 5 Al–Al and 2 Al–F.", "r²SCAN+rVV10": 4.91, "RPBE": 3.98, "rev-vdW-DF2": 4.35}, {"member": "29.0 per nm², or 2 for each (1×1) cell of the unreconstructed face", "note": "Bonds cut: 6 Al–F and 3 Al–Al.", "r²SCAN+rVV10": 6.35, "RPBE": 6.23, "rev-vdW-DF2": 5.74}], "agreement": {"margin": 0.03, "all methods": {"on_each_member's_sign": {"agree": 2, "disagree": 0}, "on_each_pair's_order": {"agree": 1, "disagree": 0}}, "RPBE against r²SCAN+rVV10": {"on_each_member's_sign": {"agree": 2, "disagree": 0}, "on_each_pair's_order": {"agree": 1, "disagree": 0}, "mean_difference": -0.525, "mean_absolute_difference_as_percent_of_the_mean_size": 9.3, "mean_absolute_difference_in_changes_between_members_as_percent_of_their_mean_size": 56.3}, "rev-vdW-DF2 against r²SCAN+rVV10": {"on_each_member's_sign": {"agree": 2, "disagree": 0}, "on_each_pair's_order": {"agree": 1, "disagree": 0}, "mean_difference": -0.585, "mean_absolute_difference_as_percent_of_the_mean_size": 10.4, "mean_absolute_difference_in_changes_between_members_as_percent_of_their_mean_size": 3.5}}}]}